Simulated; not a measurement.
{"formula": "La2Pt3AuSi4", "space_group": "P-4m2", "property": "optical response and colour of a metal", "method": {"name": "r²SCAN", "program": "dft", "known_error": "In our tests on 21 metals, its reflectance near 633 nm missed the measured one by 4 percentage points in the median, but by 19 to 28 in copper, TiN and AuAl₂, and in an earlier test by 38 in VN."}, "notes": ["The spectrum is that of independent particles, without local fields or spin–orbit coupling. The free electrons' damping isn't calculated, but taken as 0.1 eV. The transitions between bands are smeared by 0.1 eV, and their lifetimes, which would smooth peaks and dips, are left out.", "A reflectance is a flat surface's at normal incidence, and the colour is that of its mirror reflection in daylight. They and ε are means over polarisations. The film is free-standing and has that mean ε, and the sunlight is AM1.5G. The sphere is far smaller than the wavelength, and a value for a range is a mean over photon energy.", "r²SCAN misplaces the f levels of La, so the transitions from or to them are unreliable.", "The lowest plasmon is taken as the first energy at which ε₁ rises through zero with an ε₂ under 2, or under 5 if that zero is sharp. The strongest peak of energy loss can lie far higher. Over 8 eV ε₁ often grazes zero, so the plasmon can be many eV wide, and another zero could have counted. Its energy hasn't been tested against measurement."], "values": {"unscreened_plasma_energy_of_free_electrons_eV": 4.82, "least_unscreened_plasma_energy_over_polarisations_eV": 3.44, "polarisation_of_plasmon_and_onset": "across c", "lowest_plasmon_eV": 15.59, "interband_onset_eV": null, "reflectance_percent": {"450 nm": 41, "550 nm": 44, "633 nm": 45, "650 nm": 45}, "permittivity_at_633_nm": {"ε1": 2.2, "ε2": 13}, "interband_ε2": {"0.5 eV": 50, "0.75 eV": 27, "1 eV": 24, "1.25 eV": 20, "1.5 eV": 15, "2 eV": 13, "3 eV": 11, "5 eV": 8.7}, "colour_CIELAB": {"L*": 73, "a*": -1, "b*": 3, "C*": 3}, "sunlight_absorbed_by_an_opaque_piece_percent": 45, "daylight_through_a_10_nm_film_percent": 33, "width_of_hyperbolic_range_eV": 0.0, "absorption_of_a_small_sphere_in_water_um2_per_um3": {"400 to 700 nm": 18, "700 to 1350 nm": 8.2}, "mean_interband_ε2_from_800_to_2500_nm": 25}, "structure": {"cell": {"a": 4.329, "c": 9.92}, "sites": [["La", "2g", 0, 0.5, 0.2557], ["Pt", "1a", 0, 0, 0], ["Pt", "2g", 0, 0.5, 0.6168], ["Au", "1b", 0.5, 0.5, 0], ["Si", "1c", 0.5, 0.5, 0.5], ["Si", "1d", 0, 0, 0.5], ["Si", "2g", 0, 0.5, 0.8643]], "relaxed_in": "r²SCAN", "starting_structure": "a calculated one from the Alexandria database"}, "ground_state": {"method": "r²SCAN", "program": "dft", "energy_above_hull_meV_per_atom": 12, "magnetic_order": "none"}, "notes_on_the_results": {"notes": ["The free electrons' plasma energy is 4.82 eV (5.4 across c and 3.4 along c). The plasmon is given for light polarised across c, where the crystal conducts best. That polarisation's ε₁ first rises through zero at 1.72 eV, but with an ε₂ of 9.9 that is too damped to count as a plasmon. The lowest zero that is sharp, or has little loss, is the plasmon at 15.59 eV.", "Up to 8 eV, the mean ε₂ of the transitions between bands has a local peak of 10 at 4.5 eV. For light polarised across c, the ε₂ of the transitions between bands is already over 1 at 0.3 eV, the lowest energy that is looked at, so no onset is given. A clear window, in which it stays under 1 just above the plasmon, is looked for only where the plasmon lies under 5 eV.", "At 633 nm, by axis, ε is 4.4 + 14i across c and −2.2 + 11i along c. Depending on the polarisation, it reflects 43% across c and 48% along c, a contrast of 5 points.", "The absorption of a small sphere of it in water has no strong, clear peak between 0.5 and 5 eV, but rises to 50 μm² per μm³ by 5 eV. The sphere's plasmon needs ε₁ near −3.5 and a small ε₂.", "From 5.96 eV to 7.10 eV, ε₁ is negative for one polarisation and positive for another, and that is the widest of several such stretches. But to count as hyperbolic it has to be larger in size than ε₂ in both, and no such range is 0.05 eV wide. Within that stretch it comes nearest at 6.64 eV, where ε is 0.93 + 8.0i across c and −0.87 + 7.6i along c."]}, "run_times": {"this_property": ["r²SCAN single point with independent-particle optics (10 atoms, 294 k-points, 147-point k-mesh for the optics, 152 bands, k·p interpolation between the k-points): 94 s on 4 vCPUs (AMD EPYC)."]}}